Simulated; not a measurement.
{"formula": "MgPtF6", "space_group": "R-3", "property": "infrared spectrum", "method": {"name": "r²SCAN, from the harmonic vibrations at Γ and the Born charges", "program": "dft", "known_error": "In our tests of r²SCAN on 200 measured infrared and Raman lines of 41 crystals, half of the frequencies were within 1.6% and nine in ten within 7%, soft ones worst, but no intensity was compared with a measurement."}, "notes": ["By symmetry, the optical modes are 3Ag + 3Eg, seen in Raman spectra alone; and 4Au + 4Eu, seen in infrared spectra alone.", "Only a few kinds of bond are examined in naming a mode's motion, so it may also stretch others.", "The lines are at their harmonic, transverse frequencies. Stability away from Γ wasn't calculated. Intensities are areas, averaged over directions and for a mole of the formula as it's written. A relative one has the largest as 100, and is null where symmetry forbids the line. Brackets give the direction of the field that is absorbed. Only the main shares of the kinetic energy are given.", "The values leave out spin–orbit coupling.", "The remaining notes are on the crystal's structure and ground state.", "In our tests on compounds of Rh, Ir, Pd, Pt or Au with oxygen or a halogen, the gap in r²SCAN was typically 30 to 50% narrower than HSE06's, which may itself be too wide.", "With spin–orbit coupling a gap in r²SCAN is usually too narrow, so it needn't be nearer the real one than the gap without."], "values": {"infrared_active_lines": 8, "strongest_line_cm-1": 581, "its_intensity_km_per_mol": 849, "total_intensity_km_per_mol": 2080, "highest_polar_longitudinal_frequency_cm-1": 669, "lines": [{"frequency_cm-1": 143, "symmetry": "Eg", "relative_intensity": null, "raman_active": true, "kinetic_energy": "F 100%"}, {"frequency_cm-1": 222, "symmetry": "Ag", "relative_intensity": null, "raman_active": true, "kinetic_energy": "F 100%"}, {"frequency_cm-1": 223, "symmetry": "Eu (⊥ c)", "relative_intensity": 4, "raman_active": false, "kinetic_energy": "F 95%"}, {"frequency_cm-1": 242, "symmetry": "Ag", "relative_intensity": null, "raman_active": true, "kinetic_energy": "F 100%"}, {"frequency_cm-1": 252, "symmetry": "Au (∥ c)", "relative_intensity": 12, "raman_active": false, "kinetic_energy": "F 67%, Mg 33%"}, {"frequency_cm-1": 259, "symmetry": "Eu (⊥ c)", "relative_intensity": 11, "raman_active": false, "kinetic_energy": "F 44%, Mg 37%, Pt 19%"}, {"frequency_cm-1": 261, "symmetry": "Au (∥ c)", "relative_intensity": 2, "raman_active": false, "kinetic_energy": "F 79%, Pt 20%"}, {"frequency_cm-1": 262, "symmetry": "Eg", "relative_intensity": null, "raman_active": true, "kinetic_energy": "F 100%"}, {"frequency_cm-1": 382, "symmetry": "Eu (⊥ c)", "relative_intensity": 41, "raman_active": false, "kinetic_energy": "Mg 51%, F 41%", "motion": "stretches Mg–F"}, {"frequency_cm-1": 384, "symmetry": "Au (∥ c)", "relative_intensity": 20, "raman_active": false, "kinetic_energy": "Mg 58%, F 36%", "motion": "stretches Mg–F"}, {"frequency_cm-1": 580, "symmetry": "Au (∥ c)", "relative_intensity": 55, "raman_active": false, "kinetic_energy": "F 84%, Pt 15%", "motion": "stretches Pt–F"}, {"frequency_cm-1": 581, "symmetry": "Eu (⊥ c)", "relative_intensity": 100, "raman_active": false, "kinetic_energy": "F 85%", "motion": "stretches Pt–F"}, {"frequency_cm-1": 600, "symmetry": "Eg", "relative_intensity": null, "raman_active": true, "kinetic_energy": "F 100%", "motion": "stretches Pt–F"}, {"frequency_cm-1": 636, "symmetry": "Ag", "relative_intensity": null, "raman_active": true, "kinetic_energy": "F 100%", "motion": "stretches Pt–F"}]}, "structure": {"cell": {"a": 4.985, "c": 13.666}, "sites": [["Mg", "3a", 0, 0, 0], ["Pt", "3b", 0, 0, 0.5], ["F", "18f", 0.0056, 0.3627, 0.2494]], "relaxed_in": "r²SCAN", "starting_structure": "a calculated one, made by putting other elements into a structure from the Materials Project or the Crystallography Open Database and relaxing it with the learned potential PET-OMat"}, "ground_state": {"method": "r²SCAN", "program": "dft", "energy_above_hull_meV_per_atom": 0, "magnetic_order": "none"}, "notes_on_the_results": {"notes": ["The Born charges, as means over directions and each element's atoms, are 2.46 for Mg, 3.11 for Pt and −0.93 for F. A line's dipole needn't follow from the mean Born charges, since their principal values run from −1.84 to −0.44 for F."]}, "run_times": {"this_property": ["r²SCAN DFPT Γ-point phonons, permittivity and Born charges with their ground state (8 atoms, 98 k-points, further k-points of its own for the field's response): 8 s on 16 vCPUs (AMD EPYC)."]}}